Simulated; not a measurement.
{"film": "amorphous La₂Hf₂O₇", "guest": "Ru", "method": "Plane-wave PAW DFT in our DFT code, at Γ, in fixed periodic cells with one added atom of the guest. Many starts were proposed by a learned potential, and r²SCAN found every structure here, with a cutoff of 330 eV, coarse grids and a held total spin. Energies are single points at those structures, with a free spin and the program's search for lower electronic states, in r²SCAN, r²SCAN+rVV10 and PBEsol at 570 eV, and in HSE06 and DD-PBE0 at 510 eV. (The cutoffs are smooth, and the program's warnings quote their upper ends, 10% higher.) Another method may prefer another site, spin or path than r²SCAN's. DD-PBE0 is PBE0 with 1/ε∞ of exact exchange, here 0.24. A full shell with a wide gap was tested for a magnetic state only in r²SCAN. There is no spin–orbit coupling, and no thermal or zero-point term. A cell's highest filled and lowest empty Kohn–Sham levels are given where they lie at the guest, shifted for its images, which can put them outside the gap.", "cells": "The film is modelled by 6 periodic cells, with no surface, which were chosen from 8 for a low energy and a wide gap. First the learned potential PET-MAD-S 1.6 quenched them from the melt at a median rate of about 80 K/ps, with springs to keep hot anions from pairing. r²SCAN, in an earlier build of our DFT code, then aged each by keeping whichever of over 100 local disturbances lowered it, and r²SCAN+rVV10 relaxed it to zero stress. This record uses 2 of them.", "check_against_measurements": "We found no measured energy of solution or charge level to check these against. Ten ions' bonds in silica, two silicate glasses and As₂Se₃ were a mean of 3.7% from those in X-ray absorption, and mostly too long, which missed our mark of 3%. The measured ions have compensating charges nearby, which these lack, and six are in a glass of another composition.", "known_errors": "Cells scatter by a median 0.14 eV, and in 10 trials another seed's first search moved the stablest energy by a mean of 0.15 eV (each about 6% of a typical one), and at worst by 0.65 eV. In cells four times as large, 9 energies at charge +1 moved by a mean of 0.02 eV (about 1%), 16 at +2 by 0.10 eV (2%), and 10 at higher charges by 0.25 eV (5%), and at worst by 0.53 eV. About a tenth of charged sites have a potential that is centred away from the guest, and can be further off. VASP's r²SCAN, at the same structures, differed from 21 energies of solution by a mean of 0.04 eV (1.5%). A search twice as hard found a site over 0.1 eV lower for 16 of 81 charges, and ended that much higher for 3. Real films have rarer and deeper sites, and other defects, than a few small cells do, and their density may differ.", "film_alone": {"atoms_in_a_cell": {"Hf": 20, "La": 20, "O": 70}, "density_g_per_cm3": 7.73, "r²SCAN_permittivity_at_Γ_as_a_median_of_three_cells": {"static": 21.91, "optical": 4.13}, "gap_at_Γ_eV": {"r²SCAN": 4.1, "r²SCAN+rVV10": 4.03, "PBEsol": 3.6, "HSE06": 5.19, "DD-PBE0": 5.84}}, "definitions": "An energy of solution is that of moving one atom from its own crystal (hcp Ru, relaxed in each semilocal method on a dense mesh), or from the vacuum, to the lowest site found in a cell. Any electrons go to or from the middle of that method's gap. A real contact sets another Fermi level, and each eV higher adds the charge × 1 eV, so a negative energy needn't mean that the metal dissolves. A charge is the whole cell's, and needn't be the guest's oxidation state. Its images are corrected by Kumagai and Oba's scheme. Charges from −1 to +4 were tried. A learned potential relaxed over 100 starts in a cell, in its voids and its bonds, and at each charge r²SCAN relaxed the lowest few and some others. In cell 1 r²SCAN also started from low sites found there for Ni, Ag and Mo. In cell 2 r²SCAN also started from low sites found there for Mo and Co. The guest replaces no atom, so a slow reaction with the film could end lower. A charge has values only if r²SCAN leaves no loose electron, hole or spin in the film in at least half of the cells, though the film's own bonds may take up or give a pair of electrons. A level under 0 or over the gap lies in a band. Two of the film's atoms count as bonded up to 0.33 Å over their covalent radii's sum, unless both are Si, Ge, B or P and they share two or more N, O or C neighbours. A bond is listed as broken or made only if their distance also changes by over 0.5 Å, and a metal's contacts with metals, Si or Ge aren't listed.", "stablest_charge_at_mid-gap": {"r²SCAN": "+1", "PBEsol": "0", "HSE06": "+2", "DD-PBE0": "+2"}, "its_mean_energy_of_solution_eV": {"from_its_crystal": {"PBEsol": 2.76}, "from_the_free_atom": {"r²SCAN": -3.63, "r²SCAN+rVV10": -4.16, "PBEsol": -5.01, "HSE06": -3.28, "DD-PBE0": -3.31}}, "references'_moments_μB": {"the_free_atom": 4.0}, "mean_charge_levels_over_the_valence_edge_eV": {"r²SCAN": {"+4/+3": 1.3, "+3/+2": 1.49, "+2/+1": 2.02, "+1/0": 2.32, "0/−1": 3.25}, "r²SCAN+rVV10": {"+4/+3": 1.3, "+3/+2": 1.5, "+2/+1": 2.01, "+1/0": 2.29, "0/−1": 3.24}, "PBEsol": {"+4/+2": 1.18, "+2/+1": 1.62, "+1/0": 1.68, "0/−1": 3.22}, "HSE06": {"+4/+3": 1.8, "+3/+2": 2.14, "+2/+1": 2.72, "+1/0": 3.09, "0/−1": 4.12}, "DD-PBE0": {"+4/+3": 2.14, "+3/+2": 2.48, "+2/+1": 3.05, "+1/0": 3.43, "0/−1": 4.45}}, "methods_agree_on": {"the_stablest_charge": false, "the_sign_from_its_crystal": true, "the_sign_from_the_free_atom": true}, "by_charge": {"−1": {"mean_from_its_crystal_eV": {"r²SCAN": 4.11, "r²SCAN+rVV10": 4.02, "PBEsol": 4.18}, "mean_from_the_free_atom_eV": {"r²SCAN": -2.17, "r²SCAN+rVV10": -2.65, "PBEsol": -3.59, "HSE06": -1.14, "DD-PBE0": -1.15}, "r²SCAN_lowest_sites": {"cell 1": {"from_its_crystal_eV": 4.07, "charge_correction_in_that_eV": 0.08, "film's_bonds_changed": {"made": {"La–O": 1}}, "neighbours_Å": "O 2.00, O 2.12, La 2.83", "guest's_Bader_charge_e": -0.32, "cell's_moment_μB": 1.0, "guest's_Hirshfeld_moment_μB": 0.88, "highest_filled_level": {"over_the_film's_valence_edge_eV": 2.23, "share_on_the_guest": 0.68}, "lowest_empty_level": {"over_the_film's_valence_edge_eV": 3.51, "share_on_the_guest": 0.67}}, "cell 2": {"charge_correction_in_that_eV": 0.12, "film's_bonds_changed": {"broken": {"Hf–O": 1, "La–O": 1}, "made": {"La–O": 1}}, "neighbours_Å": "O 2.11, O 2.15, O 2.17, Hf 2.85, La 2.91", "guest's_Bader_charge_e": -0.31, "cell's_moment_μB": 1.0, "guest's_Hirshfeld_moment_μB": 0.59, "highest_filled_level": {"over_the_film's_valence_edge_eV": 2.08, "share_on_the_guest": 0.66}, "lowest_empty_level": {"over_the_film's_valence_edge_eV": 3.19, "share_on_the_guest": 0.48}, "atoms_within_3.6_Å_of_the_guest_xyz": "O -0.74 -1.15 1.62; O 0.93 0.60 -1.85; O -1.28 -1.38 -1.07; Hf -2.56 -0.84 0.62; Hf 2.25 1.56 -0.51; Hf -0.91 2.11 1.68; La 1.61 -0.85 2.27; Hf -0.13 -1.07 -2.78; O 0.64 1.33 2.79; O 3.21 -0.01 0.39; O -2.80 1.14 1.30; La -0.26 -3.30 0.36; O -1.50 3.01 -0.15"}}}, "0": {"mean_from_its_crystal_eV": {"r²SCAN": 2.91, "r²SCAN+rVV10": 2.79, "PBEsol": 2.76}, "mean_from_the_free_atom_eV": {"r²SCAN": -3.37, "r²SCAN+rVV10": -3.88, "PBEsol": -5.01, "HSE06": -2.66, "DD-PBE0": -2.68}, "r²SCAN_lowest_sites": {"cell 1": {"from_its_crystal_eV": 3.04, "film's_bonds_changed": {"broken": {"La–O": 2}}, "neighbours_Å": "O 2.14, O 2.16, O 2.16, O 2.19, Hf 2.71, La 2.85", "guest's_Bader_charge_e": 0.18, "cell's_moment_μB": 0, "highest_filled_level": {"over_the_film's_valence_edge_eV": 1.99, "share_on_the_guest": 0.67}}, "cell 2": {"film's_bonds_changed": "none", "neighbours_Å": "O 2.08, O 2.10, O 2.14, O 2.19, La 2.94", "guest's_Bader_charge_e": 0.13, "cell's_moment_μB": 0, "highest_filled_level": {"over_the_film's_valence_edge_eV": 1.67, "share_on_the_guest": 0.66}}}}, "+1": {"mean_from_its_crystal_eV": {"PBEsol": 2.88}, "mean_from_the_free_atom_eV": {"r²SCAN": -3.63, "r²SCAN+rVV10": -4.16, "PBEsol": -4.89, "HSE06": -3.16, "DD-PBE0": -3.18}, "r²SCAN_lowest_sites": {"cell 1": {"from_its_crystal_eV": 2.45, "charge_correction_in_that_eV": 0.07, "film's_bonds_changed": "none", "guest's_Bader_charge_e": 0.64, "cell's_moment_μB": 1.0, "guest's_Hirshfeld_moment_μB": 0.86, "highest_filled_level": {"over_the_film's_valence_edge_eV": 1.7, "share_on_the_guest": 0.67}, "lowest_empty_level": {"over_the_film's_valence_edge_eV": 2.96, "share_on_the_guest": 0.7}}, "cell 2": {"charge_correction_in_that_eV": 0.04, "film's_bonds_changed": {"broken": {"Hf–O": 1, "La–O": 5}, "made": {"La–O": 5}}, "neighbours_Å": "O 2.01, O 2.10, O 2.16, O 2.18, La 2.85, La 3.00", "guest's_Bader_charge_e": 0.66, "cell's_moment_μB": 1.0, "guest's_Hirshfeld_moment_μB": 0.87, "highest_filled_level": {"over_the_film's_valence_edge_eV": 1.9, "share_on_the_guest": 0.69}, "lowest_empty_level": {"over_the_film's_valence_edge_eV": 3.02, "share_on_the_guest": 0.71}}}}, "+3": {"mean_from_its_crystal_eV": {"r²SCAN": 3.23, "r²SCAN+rVV10": 3.03, "PBEsol": 3.73}, "mean_from_the_free_atom_eV": {"r²SCAN": -3.04, "r²SCAN+rVV10": -3.64, "PBEsol": -4.04, "HSE06": -2.83, "DD-PBE0": -2.87}, "r²SCAN_lowest_sites": {"cell 1": {"from_its_crystal_eV": 3.12, "charge_correction_in_that_eV": 0.53, "film's_bonds_changed": {"broken": {"Hf–O": 1, "La–O": 3}, "made": {"La–O": 3}}, "neighbours_Å": "O 1.90, O 1.95, O 2.03, O 2.29, O 2.45, La 3.02", "guest's_Bader_charge_e": 1.4, "cell's_moment_μB": 3.0, "guest's_Hirshfeld_moment_μB": 2.1, "highest_filled_level": {"over_the_film's_valence_edge_eV": 0.64, "share_on_the_guest": 0.63}, "lowest_empty_level": {"over_the_film's_valence_edge_eV": 2.09, "share_on_the_guest": 0.62}, "atoms_within_3.6_Å_of_the_guest_xyz": "O 1.83 0.50 0.09; O -1.90 -0.24 0.33; O 0.43 -1.17 1.61; O -0.31 -1.84 -1.33; O -0.20 1.70 -1.75; La -0.74 2.84 0.70; Hf 2.41 -0.45 2.01; La 1.11 -3.14 -0.07; La -2.57 -1.47 -1.81; La 1.17 -1.20 -3.13"}, "cell 2": {"charge_correction_in_that_eV": 0.58, "film's_bonds_changed": {"broken": {"Hf–O": 1, "La–O": 8}, "made": {"Hf–O": 3, "La–O": 7}}, "neighbours_Å": "O 2.00, O 2.02, O 2.05, O 2.08, O 2.34", "guest's_Bader_charge_e": 1.48, "cell's_moment_μB": 3.0, "guest's_Hirshfeld_moment_μB": 2.25, "highest_filled_level": {"over_the_film's_valence_edge_eV": 0.58, "share_on_the_guest": 0.62}, "lowest_empty_level": {"over_the_film's_valence_edge_eV": 1.61, "share_on_the_guest": 0.62}}}}, "+4": {"mean_from_its_crystal_eV": {"r²SCAN": 3.98, "r²SCAN+rVV10": 3.74, "PBEsol": 4.29}, "mean_from_the_free_atom_eV": {"r²SCAN": -2.29, "r²SCAN+rVV10": -2.93, "PBEsol": -3.48, "HSE06": -2.04, "DD-PBE0": -2.09}, "r²SCAN_lowest_sites": {"cell 1": {"from_its_crystal_eV": 3.89, "charge_correction_in_that_eV": 0.97, "film's_bonds_changed": {"broken": {"Hf–O": 1, "La–O": 3}, "made": {"La–O": 3}}, "neighbours_Å": "O 1.80, O 1.91, O 1.98, O 2.02, O 2.42, La 3.12", "guest's_Bader_charge_e": 1.65, "cell's_moment_μB": 2.0, "guest's_Hirshfeld_moment_μB": 1.34, "highest_filled_level": {"over_the_film's_valence_edge_eV": 0.27, "share_on_the_guest": 0.55}, "lowest_empty_level": {"over_the_film's_valence_edge_eV": 1.64, "share_on_the_guest": 0.57}}, "cell 2": {"charge_correction_in_that_eV": 0.82, "film's_bonds_changed": {"broken": {"Hf–O": 1, "La–O": 22}, "made": {"Hf–O": 2, "La–O": 22}}, "guest's_Bader_charge_e": 1.73, "cell's_moment_μB": 2.0, "guest's_Hirshfeld_moment_μB": 1.33, "highest_filled_level": {"over_the_film's_valence_edge_eV": 0.62, "share_on_the_guest": 0.6}, "lowest_empty_level": {"over_the_film's_valence_edge_eV": 1.52, "share_on_the_guest": 0.59}}}}}, "doubts": ["Some of these results are doubtful; see the notes after them."], "notes_on_the_results": {"doubts": ["At charge +1 in cell 2, the film ends 0.08 eV lower in r²SCAN once the guest is taken out again, and that gain isn't counted.", "At charge +2 in cell 2, the film ends 0.07 eV lower in r²SCAN once the guest is taken out again, and that gain isn't counted.", "At charge +3 in cell 2, the film ends 0.08 eV lower in r²SCAN once the guest is taken out again, and that gain isn't counted."]}, "run_times": ["the guest's starting places, by geometry alone, 2 runs: 11 s each on 4 vCPUs (Intel Xeon).", "relaxations with a learned potential, and not DFT, 24 runs (111 atoms): 3 to 18 s each on one shared H100.", "relaxations at each charge, in r²SCAN at the searches' cutoff, in our DFT code, 2 runs (111 atoms): 521 to 605 s each on one H100.", "relaxations at each charge, in r²SCAN at the searches' cutoff, in our DFT code, 13 runs (111 atoms): 1,603 to 5,549 s each on 4 vCPUs (AMD EPYC, AMD EPYC 9755, Intel Xeon).", "single points in r²SCAN, then r²SCAN+rVV10, then PBEsol, with the search for lower states, in our DFT code, 14 runs (110 to 111 atoms): 348 to 971 s each on 8 vCPUs (AMD EPYC 9755, Intel Xeon).", "single points in HSE06, then DD-PBE0, with the search for lower states, in our DFT code, 14 runs (110 to 111 atoms): 18 to 65 s each on one H100.", "relaxations of the film with the guest taken out, in r²SCAN at the searches' cutoff, in our DFT code, 3 runs (110 atoms): 366 to 1,205 s each on 4 vCPUs (AMD EPYC 9755).", "single points in r²SCAN, with the search for lower states, in our DFT code, 3 runs (110 atoms): 309 to 519 s each on 8 vCPUs (AMD EPYC 9755).", "the free atom in r²SCAN, in our DFT code (1 atoms): 29 s on 8 vCPUs (AMD EPYC).", "the free atom in r²SCAN+rVV10, in our DFT code (1 atoms): 34 s on 8 vCPUs (AMD EPYC).", "the free atom in PBEsol, in our DFT code (1 atoms): 9 s on 8 vCPUs (AMD EPYC).", "the free atom in HSE06, in our DFT code (1 atoms): 70 s on 8 vCPUs (AMD EPYC).", "the free atom in DD-PBE0, in our DFT code (1 atoms): 63 s on 8 vCPUs (AMD EPYC).", "the guest's own crystal, relaxed in r²SCAN, in our DFT code (2 atoms): 16 s on 8 vCPUs (AMD EPYC).", "the guest's own crystal, relaxed in r²SCAN+rVV10, in our DFT code (2 atoms): 17 s on 8 vCPUs (AMD EPYC).", "the guest's own crystal, relaxed in PBEsol, in our DFT code (2 atoms): 9 s on 8 vCPUs (AMD EPYC)."]}